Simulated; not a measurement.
{"formula": "Cs2CuNbSe4", "space_group": "Fddd", "property": "relaxed structure and ground state", "method": {"name": "PBE", "program": "VASP 6.6.1", "in_general": "The crystal is relaxed with density functional theory in VASP, a plane-wave PAW code, using PBE, a GGA functional, with spin. DFT starts from a learned potential's guess (PET-MAD or PET-OMat) where that lies near the starting structure, and from the starting structure too where the guess goes far. A few collinear magnetic orders are tried wherever a moment survives, and the relaxation keeps the starting symmetry unless such an order lowers it. All this is at 0 K, for perfectly ordered crystals, without zero-point energy, spin–orbit coupling, a Hubbard U or long-range dispersion forces. VASP gives the energies, forces and stresses, and our own optimiser moves the atoms and the cell, with the stress corrected for the finite cutoff."}, "structure": {"origin_choice": 2, "cell": {"a": 5.823, "b": 14.981, "c": 26.163}, "sites": [["Cs", "16g", 0.125, 0.125, 0.4474], ["Cu", "8a", 0.125, 0.125, 0.125], ["Nb", "8b", 0.125, 0.125, 0.625], ["Se", "32h", 0.1199, 0.2818, 0.928]], "relaxed_in": "PBE", "starting_structure": "a measured one from the Crystallography Open Database", "before_relaxation": {"space_group": "Fddd", "origin_choice": 2, "cell": {"a": 5.804, "b": 14.486, "c": 25.418}, "sites": [["Cs", "16g", 0.125, 0.125, 0.4469], ["Cu", "8a", 0.125, 0.125, 0.125], ["Nb", "8b", 0.125, 0.125, 0.625], ["Se", "32h", 0.1181, 0.2796, 0.9292]]}}, "values": {"volume_Å3_per_atom": 35.66, "density_g_per_cm3": 4.3, "formation_energy_eV_per_atom": -1.01, "band_gap_eV": 1.65, "least_direct_gap_eV": 1.97, "magnetic_order": "none"}, "measured": ["Measured at 293 K: a = 5.804 Å, b = 14.486 Å and c = 25.418 Å (Rumpf et al., European Journal of Solid State and Inorganic Chemistry 34, 1187, 1997; COD 4030903). The relaxed volume is 6.8% larger. In the measured cell, the relaxed fractional coordinates put every atom within 0.05 Å of its measured place."], "notes_on_the_results": {"notes": ["Relaxed Cs₂CuNbSe₄: space group Fddd, 16 atoms in the primitive cell, 35.66 Å³ per atom, 4.30 g/cm³", "Neighbours: Cs has 8 Se at 3.75 to 4.04 Å. Cu has 4 Se at 2.47 Å and 2 Nb at 2.91 Å [CuSe₄ tetrahedron]. Nb has 4 Se at 2.43 Å and 2 Cu at 2.91 Å [NbSe₄ tetrahedron]. Se has 1 Nb at 2.43 Å, 1 Cu at 2.47 Å (Nb–Se–Cu 73°) and 4 Cs at 3.75 to 4.04 Å.", "Formation energy: −1.010 eV per atom, from bcc Cs (space group Im-3m), fcc Cu (space group Fm-3m), bcc Nb (space group Im-3m) and trigonal Se (space group P3_121).", "Magnetism: no moments survive from a start with parallel spins.", "Band gap (PBE): 1.65 eV, indirect, from a point near k = (0.52, 0.13, 0.93) to Γ. The least direct gap is 1.97 eV, at a point near k = (0.47, 0, 0). Here k is in the reciprocal axes of the conventional cell."]}, "run_times": {"this_calculation": ["VASP, PBE single point (16 atoms, 15 k-points, spin-polarised, light settings): 79 s on 32 vCPUs (AMD EPYC).", "The learned potential PET-OMat, finite-difference Hessian to precondition DFT's relaxation, 3 runs (16 atoms): 8 to 10 s each on 4 vCPUs (AMD EPYC), summing to 27 s.", "VASP, PBE relaxation, 3 runs (16 atoms, 3 steps): from 2.1 min (15 k-points) to 5.2 min (40 k-points) on 32 vCPUs (AMD EPYC), summing to 9.8 min.", "VASP, PBE single point with band energies (16 atoms, 20 k-points, bands at 93 k-points): 6.2 min on 32 vCPUs (AMD EPYC).", "Together these used 9.3 vCPU-hours."]}}